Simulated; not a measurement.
{"formula": "Cs2SrZnCl6", "space_group": "Fm-3m", "property": "effective masses", "method": {"name": "r²SCAN+rVV10 without spin–orbit coupling or phonons, as the bare bands' conductivity masses, averaged over each edge's carriers at 300 K", "program": "The DFT code and BoltzTraP2 26.3.1", "known_error": "In our tests against HSE06 with spin–orbit coupling, r²SCAN's mean masses were 8% off for the electrons of 12 semiconductors and 13% off for the holes of nine, which were mostly too light."}, "notes": ["The distance to the next band is the least at one k-point, among the states within 0.1 eV of the edge.", "Spin–orbit coupling splits a degenerate valence top, and in our tests on nine cubic crystals made the holes' density-of-states mass 1.8 times lighter.", "The remaining notes are on the crystal's structure and ground state.", "The gap of a halide in r²SCAN+rVV10 is typically 25 to 35% too narrow, by our tests."], "structure": {"cell": {"a": 10.545}, "sites": [["Cs", "8c", 0.25, 0.25, 0.25], ["Sr", "4a", 0, 0, 0], ["Zn", "4b", 0.5, 0.5, 0.5], ["Cl", "24e", 0.2673, 0, 0]], "relaxed_in": "r²SCAN+rVV10", "starting_structure": "a calculated one from the Alexandria database"}, "values": {"electron_mass_mₑ": 0.45, "electron_density_of_states_mass_mₑ": 0.43, "effective_density_of_conduction_states_at_300_K_per_cm3": 7.2e+18, "conduction_bottom_at": "Γ", "distance_to_the_next_conduction_band_eV": 1.51, "hole_mass_mₑ": 2.5, "hole_density_of_states_mass_mₑ": 9.0, "effective_density_of_valence_states_at_300_K_per_cm3": 6.8e+20, "valence_top_at": "Γ", "distance_to_the_next_valence_band_eV": 0.0}, "ground_state": {"method": "r²SCAN+rVV10", "program": "dft", "energy_above_hull_meV_per_atom": 44, "magnetic_order": "none"}, "notes_on_the_results": {"notes": ["Three bands meet at the valence top, to within 5 meV."]}, "run_times": {"this_property": ["r²SCAN+rVV10 single point with band energies, 3 runs (10 atoms, 3×3×3 k-mesh): from 6 s (bands at 1 k-point) to 8 s (bands at 17 k-points) on 4 vCPUs (Intel Xeon), summing to 21 s.", "r²SCAN+rVV10 single point with band energies, 4 runs (10 atoms, 3×3×3 k-mesh): from 9 s to 15 s (both of those: bands at 320 k-points) on 16 vCPUs (Intel Xeon), summing to 50 s.", "BoltzTraP2, band interpolation and Boltzmann transport (10 atoms, 7 bands, 317 irreducible k-points): 15 s on 4 vCPUs (AMD EPYC).", "Together these used 16 vCPU-minutes."]}}